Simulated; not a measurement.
{"formula": "TlAg2AsS4", "space_group": "I222", "property": "band gap", "method": {"name": "HSE06, without phonons or spin–orbit coupling, but for the values that name the coupling", "program": "dft", "known_error": "In our tests on 80 compounds of Cu or Ag, HSE06 missed the measured gap by 0.35 eV on average, and was usually too narrow."}, "notes": ["HSE06's band edges were sought on its k-mesh, at points where the ground state's bands lie at or near their edges, and where its own levels pointed to a narrower gap. So a place that symmetry doesn't fix is usually taken from those bands, and is only rough.", "The change that spin–orbit coupling makes to the gap is from HSE06 made self-consistent with it.", "Coordinates of k are in the reciprocal axes of the conventional cell."], "structure": {"cell": {"a": 6.71, "b": 6.933, "c": 8.214}, "sites": [["Tl", "2a", 0, 0, 0], ["Ag", "4j", 0, 0.5, 0.1972], ["As", "2c", 0, 0, 0.5], ["S", "8k", 0.1882, 0.1866, 0.3502]], "relaxed_in": "r²SCAN", "starting_structure": "a calculated one from the Alexandria database"}, "values": {"band_gap_eV": 1.67, "gap_type": "indirect", "valence_top_at": "zone-boundary point k = (0, 0, 1)", "conduction_bottom_at": "near k = (0.4, 0.48, 0.48)", "least_direct_gap_eV": 1.89, "least_direct_gap_at": "zone-boundary point k = (0, 0, 1)", "band_gap_with_spin_orbit_eV": 1.63, "least_direct_gap_with_spin_orbit_eV": 1.89}, "ground_state": {"method": "r²SCAN", "program": "dft", "energy_above_hull_meV_per_atom": 0, "band_gap_eV": 0.95, "band_gap_with_spin_orbit_eV": 0.92, "magnetic_order": "none"}, "run_times": {"this_property": ["HSE06 single point with band energies, 2 runs (8 atoms): 10 s (3×3×3 k-mesh, bands at 2 k-points) and 18 s (96 k-points, bands at 4 k-points) on 16 vCPUs (AMD EPYC).", "HSE06+SOC single point with band energies (8 atoms, 3×3×3 k-mesh, bands at 2 k-points): 2.5 min on 16 vCPUs (Intel Xeon).", "Together these used 47 vCPU-minutes."]}}